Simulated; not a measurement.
{"formula": "CsK2CeI8", "space_group": "P2/m", "property": "a calculation that gave no result", "of": {"calculation": "the spins' linear response", "settings": {"transition": "Curie", "functional": "r2SCAN"}}, "method": {"name": "the spins' linear response, for the crystal as relaxed in r²SCAN+rVV10", "program": "dft"}, "notes": ["The remaining notes are on the crystal's structure and ground state.", "r²SCAN leaves the 4f electron of trivalent Ce at the Fermi level, which can make an insulator a metal. A partly filled 4f shell has several states in r²SCAN, and a calculation can end in one that is up to 0.1 eV per atom above the lowest.", "Without a U, r²SCAN+rVV10 can turn an insulating oxide or halide with moments into a metal.", "r²SCAN+rVV10 can give a metal moments that are too large, or that the real one lacks, and can choose the wrong order."], "caution": "The crystal's structure or ground state is in some doubt; see the notes after the results.", "structure": {"cell": {"a": 6.447, "b": 8.164, "c": 10.2, "beta": 108.08}, "sites": [["Cs", "1a", 0, 0, 0], ["K", "2n", 0.346, 0.5, 0.6751], ["Ce", "1g", 0.5, 0, 0.5], ["I", "2m", 0.3886, 0, 0.7697], ["I", "2n", 0.248, 0.5, 0.999], ["I", "4o", 0.1755, 0.2631, 0.3623]], "relaxed_in": "r²SCAN+rVV10", "starting_structure": "a calculated one from the Alexandria database"}, "ground_state": {"method": "r²SCAN+rVV10", "program": "dft", "energy_above_hull_meV_per_atom": 38, "magnetic_order": "ferromagnetic", "kind_of_order_is_decided_in_this_method": false}, "notes_on_the_results": {"notes": ["The calculation in r²SCAN gave no ordering temperature. The order doesn't hold on the finer mesh, since some of its spins turn over, so there are no values.", "The remaining notes are on the crystal's structure and ground state.", "The crystal's relaxation began in space group P-1 with 12 atoms in the primitive cell, and ended within 0.03 Å of the higher symmetry of space group P2/m.", "The magnetic order is undecided, since the lowest states are too close to rank with confidence."]}, "run_times": {"this_calculation": ["r²SCAN single point (12 atoms, 32 k-points, spin-polarised, light settings): 17 s on 16 vCPUs (Intel Xeon).", "r²SCAN single point with exchange couplings (12 atoms, 225 k-points, spin-polarised): 23 min on 32 vCPUs (Intel Xeon).", "Together these used 12 vCPU-hours."]}}